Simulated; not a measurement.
{"formula": "BaGaAlTe4", "space_group": "P4/nbm", "property": "point defect", "of": {"defect": "V on Ga's site"}, "method": {"name": "HSE06 supercell at one k-point, with the atoms held where r²SCAN+rVV10 left them after a search in PBEsol, and corrected for its size", "program": "VASP 6.6.1, with our DFT code for the band gap and the permittivities, our DFT code for the step to the valence-band top, and pydefect 0.10.1 for the correction", "known_error": "Twelve levels of V to Ni in five semiconductors, none an oxide or halide, lay 0.2 eV too near the valence band on average and up to 0.75. Any check of this hybrid's levels against measurement, here or in the notes, used r²SCAN's step from the supercell's highest filled level to the valence-band top. None was repeated with the hybrid's own step, which is used here. That step is calculated in our DFT code, and is taken to be the same in VASP."}, "notes": ["Charges from +2 to −2 were calculated, in a supercell of 56 atoms whose images lie 13.4 Å apart. There, at one mean-value k-point, away from Γ, VASP relaxed 24 defect structures with PBEsol, and then, with r²SCAN+rVV10, the best at each charge that the defect held. A relaxation stops, often at its first step in the second functional, once it is predicted to gain under 4 meV more in the first or 8 meV in the second, and that gain is counted. One that runs out of steps may have up to 50 meV left. The size correction (after Kumagai and Oba) uses a static permittivity of 9.3 to 11.8 by axis.", "Where V has a partly filled d or f shell, its levels are less sure, since its structures and spins come from semilocal functionals, and a hybrid too can misplace such a shell.", "Only the nearest neighbours are listed, so longer bonds may be left out.", "The remaining notes are on the crystal's structure and ground state.", "The gap in r²SCAN+rVV10 is typically 20 to 30% too narrow, by our tests.", "With spin–orbit coupling a gap in r²SCAN+rVV10 is usually too narrow, so it needn't be nearer the real one than the gap without."], "caution": "Some of these results are doubtful; see the notes after them.", "structure": {"origin_choice": 2, "cell": {"a": 8.511, "c": 6.724}, "sites": [["Ba", "2a", 0.25, 0.25, 0], ["Ga", "2c", 0.75, 0.25, 0], ["Al", "2d", 0.75, 0.25, 0.5], ["Te", "8m", 0.0812, 0.9188, 0.2525]], "relaxed_in": "r²SCAN+rVV10", "starting_structure": "a calculated one, made by putting other elements into a structure from the Materials Project or the Crystallography Open Database and relaxing it with the learned potential PET-OMat"}, "values": {"host_band_gap_eV": 1.67, "stable_charges": [1, 0, -1], "transition_levels": [{"charges": "+1/0", "above_valence_band_eV": 0.0, "below_conduction_band_eV": 1.66}, {"charges": "0/-1", "above_valence_band_eV": 1.52, "below_conduction_band_eV": 0.14}]}, "ground_state": {"method": "r²SCAN+rVV10", "program": "our DFT code", "energy_above_hull_meV_per_atom": 0, "magnetic_order": "none"}, "notes_on_the_results": {"notes": ["VASP then ran HSE06 on four of the defect's structures and on the perfect cell, with the atoms held. Those are the states that were stable in r²SCAN or might become so, with any other spin that lay lowest in PBEsol but that neither of the two could hold, and the hybrid hasn't tested any other charge. The valence-band top is the perfect cell's highest level, moved by HSE06's own step from its k-point to the true top, and the gap of 1.7 eV is HSE06's by our DFT code. These values leave out spin–orbit coupling, which narrows the ground state's gap by 0.25 eV. The step from the perfect cell's highest filled level to the valence-band top is 0.20 eV, by two HSE06 runs in our DFT code on r²SCAN+rVV10's structures: the perfect supercell at its one k-point, and the crystal's own cell on a k-mesh. Having only one k-point shifts that level, usually downwards through the exact exchange, and counting the step from it cancels that error.", "As the Fermi level rises through the gap, the defect's charge goes from +1 to 0, then −1. (+1/0) lies 0.00 eV above the valence-band top and 1.66 eV below the conduction-band bottom. (0/−1) lies 1.52 eV above the valence-band top and 0.14 eV below the conduction-band bottom.", "Counting from the valence-band top, the study from r²SCAN+rVV10's energies, in the same gap, has (+1/0) at 0.35 eV.", "At a charge of +1, with one unpaired electron and 76% of the atoms' spin on one V, it has 4 Te at 2.59 Å, where Ga had 4 Te at 2.65 Å. At a charge of 0, with two unpaired electrons and 90% of the atoms' spin on one V, it has 4 Te at 2.67 Å, where Ga had 4 Te at 2.65 Å. At a charge of −1, with three unpaired electrons and 96% of the atoms' spin on one V, it has 4 Te at 2.78 Å and 2 Al at 3.32 Å, where Ga had 4 Te at 2.65 Å and 2 Al at 3.36 Å.", "The level (+1/0) lies so near the valence-band top that the charge +1 may not be stable."]}, "run_times": {"this_property": ["Our DFT code, r²SCAN single point, 2 runs (14 atoms): 13 s (24 k-points) and 21 s (72 k-points) on 4 vCPUs (AMD EPYC).", "Our DFT code, r²SCAN single point with band energies (14 atoms, 24 k-points, bands at 34 k-points): 16 s on 16 vCPUs (AMD EPYC).", "Our DFT code, r²SCAN single point with band energies, 2 runs (14 atoms, 24 k-points): 19 s (bands at 11 k-points) and 19 s (bands at 8 k-points) on 4 vCPUs (AMD EPYC).", "Our DFT code, HSE06 single point with band energies (14 atoms, 36 k-points, bands at 1 k-point): 3.0 min on 16 vCPUs (AMD EPYC).", "Our DFT code, r²SCAN single point with band energies (14 atoms, 54 k-points, bands at 4 k-points): 16 s on 4 vCPUs (AMD EPYC).", "Our DFT code, r²SCAN DFPT Γ-point phonons, permittivity and Born charges with their ground state (14 atoms, 54 k-points, further k-points of its own for the field's response): 78 s on 16 vCPUs (AMD EPYC).", "pydefect, finite-size charge corrections, 26 runs: 2 to 4 s each on 4 vCPUs, summing to 67 s.", "Our DFT code, HSE06 single point of the perfect supercell for the step to the valence-band top (56 atoms, 1 k-point): 42 s on 16 vCPUs (Intel Xeon).", "Our DFT code, HSE06 single point with band edges for the step to the valence-band top (14 atoms, 36 k-points): 47 s on 16 vCPUs (Intel Xeon).", "Its runs, timed or not, include those on the perfect crystal, and the semilocal search for the defect's structures."]}}